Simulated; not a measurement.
{"formula": "Pt3O4", "space_group": "Pm-3n", "property": "optical response and colour of a metal", "method": {"name": "r²SCAN", "program": "dft", "known_error": "In our tests on 21 metals, its reflectance near 633 nm missed the measured one by 4 percentage points in the median, but by 19 to 28 in copper, TiN and AuAl₂, and in an earlier test by 38 in VN."}, "notes": ["The spectrum is that of independent particles, without local fields or spin–orbit coupling. The free electrons' damping isn't calculated, but taken as 0.1 eV. The transitions between bands are smeared by 0.1 eV, and their lifetimes, which would smooth peaks and dips, are left out.", "A reflectance is a flat surface's at normal incidence, and the colour is that of its mirror reflection in daylight. They and ε are means over polarisations. The film is free-standing and has that mean ε, and the sunlight is AM1.5G. The sphere is far smaller than the wavelength, and a value for a range is a mean over photon energy. The dip is the lowest clear local minimum from 390 to 750 nm, and its place is only rough.", "The lowest plasmon is taken as the first energy at which ε₁ rises through zero with an ε₂ under 2, or under 5 if that zero is sharp. The strongest peak of energy loss can lie far higher."], "structure": {"cell": {"a": 5.594}, "sites": [["Pt", "6c", 0.25, 0, 0.5], ["O", "8e", 0.25, 0.25, 0.25]], "relaxed_in": "r²SCAN", "starting_structure": "a measured one from the Crystallography Open Database"}, "values": {"unscreened_plasma_energy_of_free_electrons_eV": 3.33, "lowest_plasmon_eV": 1.88, "interband_onset_eV": null, "width_of_clear_window_above_plasmon_eV": 0.0, "reflectance_percent": {"450 nm": 32, "550 nm": 33, "633 nm": 17, "650 nm": 20}, "permittivity_at_633_nm": {"ε1": 1.6, "ε2": 3.2}, "dip_in_reflectance": {"wavelength_nm": 630, "reflectance_percent": 17}, "interband_ε2": {"0.5 eV": 111, "0.75 eV": 42, "1 eV": 16, "1.25 eV": 9.7, "1.5 eV": 5.6, "2 eV": 3.3, "3 eV": 6.3, "5 eV": 5.6}, "colour_CIELAB": {"L*": 61, "a*": -17, "b*": -4, "C*": 17}, "sunlight_absorbed_by_an_opaque_piece_percent": 46, "daylight_through_a_10_nm_film_percent": 53, "absorption_of_a_small_sphere_in_water_um2_per_um3": {"400 to 700 nm": 23, "700 to 1350 nm": 15}, "mean_interband_ε2_from_800_to_2500_nm": 30}, "ground_state": {"method": "r²SCAN", "program": "dft", "energy_above_hull_meV_per_atom": 0, "magnetic_order": "none"}, "notes_on_the_results": {"notes": ["With the transitions between bands, the lowest plasmon lies at 1.88 eV, where the mean ε₁ rises through zero and ε₂, with the free electrons' part, is 2.9. With such a loss a zero counts only if its width is under a fifth of its energy, and this one's is 0.27 eV, which depends on the assumed damping.", "Up to 8 eV, the mean ε₂ of the transitions between bands has local peaks of 9.1 at 2.4 eV and 7.3 at 4.0 eV. It is already over 1 at 0.3 eV, the lowest energy that is looked at, so no onset is given. It is over 1 at the plasmon, so no clear window, in which it would stay under 1, opens there.", "Between 0.5 and 5 eV, a small sphere of it in water absorbs with its most prominent peak at 1.74 eV, where its cross-section for each volume is 60 μm² per μm³ and ε is −3.2 + 3.1i. The sphere's plasmon needs ε₁ near −3.5 and a small ε₂."]}, "run_times": {"this_property": ["r²SCAN single point with independent-particle optics (14 atoms, 500 k-points, 86 empty bands): 33 min on 4 vCPUs (Intel Xeon)."]}}